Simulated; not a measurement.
{"formula": "TaAl28", "space_group": "I-43m", "property": "Bader charges", "method": {"name": "r²SCAN, with Bader's analysis of the density", "program": "our DFT code", "known_error": "In our tests on over 100 crystals, our DFT code's and VASP's mean charges of an element differed by 0.01 e in the median, and by about 0.3 e at most, in perchlorates, where our DFT code's match a calculation with all the electrons."}, "notes": ["Sites are numbered by element in the order of the structure's list, and are given only where an element's atoms differ by 0.05 e or more.", "A Bader charge is not an oxidation state: in a salt it's usually smaller, and in an alloy it also counts how the atoms share the space.", "Our own script averages the atoms' charges, and gives any maximum of the density on a bond between two like atoms of a non-metal or metalloid to those atoms.", "Electrons between the atoms, as in an electride, count as an atom's unless the density has a maximum there.", "The values leave out spin–orbit coupling."], "structure": {"cell": {"a": 9.796}, "sites": [["Ta", "2a", 0, 0, 0], ["Al", "8c", 0.1701, 0.1701, 0.1701], ["Al", "24g", 0.0927, 0.0927, 0.717], ["Al", "24g", 0.1391, 0.1391, 0.4503]], "relaxed_in": "r²SCAN", "starting_structure": "a calculated one from the Open Quantum Materials Database"}, "values": {"mean_charges_e": {"Ta": -0.02, "Al": 0.0}, "charges_of_unlike_sites_e": {"Al1": 0.34, "Al2": -0.13, "Al3": 0.02}, "mean_basin_volumes_Å3": {"Ta": 20.6, "Al": 16.0}}, "ground_state": {"method": "r²SCAN", "program": "our DFT code", "energy_above_hull_meV_per_atom": 98, "magnetic_order": "none"}, "run_times": {"this_property": ["Our DFT code, r²SCAN single point with Bader charges (29 atoms, 6×6×6 k-mesh): 15 s on 16 vCPUs (AMD EPYC)."]}}